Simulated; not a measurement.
{"formula": "Ti2Rh2SbAs", "space_group": "Pm", "property": "relaxed structure and formation energy", "method": {"name": "r²SCAN", "program": "dft", "known_error": "On compounds other than oxides and halides in our tests, it missed measured formation enthalpies by 0.06 eV per atom and volumes by 1.6% on average. Its competing phases and elements may have used any of our builds. Put on one zero, their energies agreed within 0.13 meV per atom in nine of ten, but about one magnetic run in fifty ended in another state."}, "notes": ["A learned potential took the relaxation's first steps, and DFT finished it. No distortion of lower symmetry was looked for, except any that an order of spins or orbitals brings, so the crystal may be unstable against one.", "The values with spin–orbit coupling rest on a further run, with no atom moved. All the others leave it out.", "The hull is built from a list of measured and predicted phases of these elements, in the same method. Most of those were relaxed by a learned potential and then loosely by DFT, which in a few left the potential's cell as it was.", "In our tests the cohesive energies of 22 transition metals missed by 0.4 eV per atom on average, and a compound carries its elements' errors in proportion.", "A label such as Ti1 counts that element's sites, in the structure's order.", "Our list of phases has no other structure of this formula, so none was compared."], "caution": "Some of these results are doubtful; see the notes after them.", "values": {"formation_energy_eV_per_atom": -0.959, "energy_above_hull_meV_per_atom": 18, "cohesive_energy_eV_per_atom": 5.24, "band_gap_eV": 0.95, "gap_is_direct": false, "least_direct_gap_eV": 0.96, "density_g_per_cm3": 7.72, "volume_Å3_per_atom": 17.86, "magnetic_order": "none", "formation_energy_with_spin_orbit_eV_per_atom": -0.956, "band_gap_with_spin_orbit_eV": 0.91, "least_direct_gap_with_spin_orbit_eV": 0.92, "dimensions_of_bonding": 3, "is_polar": true, "nearest_neighbours_Å": {"Ti–Rh": 2.49, "Rh–As": 2.53, "Rh–Sb": 2.6}, "neighbours": {"Ti1": "4 Rh (2 at 2.51 and 2 at 2.57 Å), 5 As (1 at 2.93, 2 at 2.97 and 2 at 2.99 Å) and 1 Sb at 3.03 Å", "Ti2 and Ti8": "4 Rh at 2.56 to 2.66 Å, 2 As at 2.95 to 3.03 Å and 4 Sb at 2.97 to 3.05 Å", "Ti3 and Ti5": "4 Rh at 2.53 to 2.76 Å, 3 As at 2.92 to 2.96 Å and 3 Sb at 3.02 to 3.08 Å", "Ti4 and Ti6": "4 Rh at 2.49 to 2.68 Å, 2 Sb at 2.97 to 3.01 Å and 4 As at 2.96 to 3.00 Å", "Ti7": "4 Rh (2 at 2.60 and 2 at 2.62 Å), 1 As at 2.94 Å and 5 Sb (2 at 3.00, 2 at 3.01 and 1 at 3.09 Å)", "Rh1, Rh4 and Rh6": "4 Ti at 2.49 to 2.61 Å, 3 As at 2.54 to 2.58 Å and 1 Sb at 2.64 to 2.66 Å", "Rh2": "4 Sb (1 at 2.60 and 3 at 2.61 Å) and 4 Ti (2 at 2.62, 1 at 2.66 and 1 at 2.69 Å)", "Rh3, Rh7 and Rh8": "4 Ti at 2.53 to 2.68 Å, 2 As at 2.53 to 2.56 Å and 2 Sb at 2.63 to 2.64 Å", "Rh5": "1 As at 2.54 Å, 4 Ti (1 at 2.57, 2 at 2.58 and 1 at 2.76 Å) and 3 Sb (2 at 2.62 and 1 at 2.63 Å)", "Sb1, Sb2, Sb3 and Sb4": "4 Rh at 2.60 to 2.66 Å and 6 Ti at 2.97 to 3.09 Å", "As1, As2, As3 and As4": "4 Rh at 2.53 to 2.58 Å and 6 Ti at 2.92 to 3.03 Å"}, "lowest_mixture_of_other_formulas": [{"formula": "TiRhAs", "space_group": "F-43m", "share_of_atoms": 0.5, "formation_energy_eV_per_atom": -1.013, "structure_is_from": "OQMD"}, {"formula": "TiRhSb", "space_group": "F-43m", "share_of_atoms": 0.5, "formation_energy_eV_per_atom": -0.941, "structure_is_by_analogy": true}], "energy_above_that_mixture_meV_per_atom": 18}, "structure": {"cell": {"a": 10.365, "b": 4.228, "c": 10.377, "beta": 109.5}, "sites": [["Ti", "1a", 0, 0, 0], ["Ti", "1a", 0.242, 0, 0.7521], ["Ti", "1a", 0.4932, 0, 0.4865], ["Ti", "1a", 0.7484, 0, 0.2462], ["Ti", "1b", 0.1203, 0.5, 0.363], ["Ti", "1b", 0.3678, 0.5, 0.1224], ["Ti", "1b", 0.6268, 0.5, 0.8768], ["Ti", "1b", 0.8684, 0.5, 0.6208], ["Rh", "1a", 0.2417, 0, 0.9986], ["Rh", "1a", 0.4967, 0, 0.7472], ["Rh", "1a", 0.7386, 0, 0.4892], ["Rh", "1a", 0.9984, 0, 0.2416], ["Rh", "1b", 0.1186, 0.5, 0.6287], ["Rh", "1b", 0.3684, 0.5, 0.3623], ["Rh", "1b", 0.6286, 0.5, 0.1279], ["Rh", "1b", 0.8779, 0.5, 0.8781], ["Sb", "1a", 0.4963, 0, 0.9988], ["Sb", "1a", 0.7474, 0, 0.7461], ["Sb", "1a", 0.9955, 0, 0.4949], ["Sb", "1b", 0.3691, 0.5, 0.6189], ["As", "1a", 0.2455, 0, 0.2447], ["As", "1b", 0.1212, 0.5, 0.8745], ["As", "1b", 0.6196, 0.5, 0.3692], ["As", "1b", 0.8733, 0.5, 0.1222]], "relaxed_in": "r²SCAN", "before_relaxation": {"source": "a calculated one from the Open Quantum Materials Database", "space_group": "Pm", "cell": {"a": 10.404, "b": 4.244, "c": 10.417, "beta": 109.49}, "sites": [["Ti", "1a", 0, 0, 0], ["Ti", "1a", 0.2424, 0, 0.7518], ["Ti", "1a", 0.4939, 0, 0.487], ["Ti", "1a", 0.7481, 0, 0.2463], ["Ti", "1b", 0.1205, 0.5, 0.363], ["Ti", "1b", 0.3676, 0.5, 0.1224], ["Ti", "1b", 0.627, 0.5, 0.8771], ["Ti", "1b", 0.8693, 0.5, 0.6211], ["Rh", "1a", 0.2415, 0, 0.9985], ["Rh", "1a", 0.4972, 0, 0.7476], ["Rh", "1a", 0.7395, 0, 0.4897], ["Rh", "1a", 0.9982, 0, 0.2413], ["Rh", "1b", 0.1193, 0.5, 0.6282], ["Rh", "1b", 0.369, 0.5, 0.3625], ["Rh", "1b", 0.628, 0.5, 0.1281], ["Rh", "1b", 0.8782, 0.5, 0.8782], ["Sb", "1a", 0.4959, 0, 0.9988], ["Sb", "1a", 0.7478, 0, 0.7463], ["Sb", "1a", 0.9958, 0, 0.4945], ["Sb", "1b", 0.3698, 0.5, 0.6189], ["As", "1a", 0.2457, 0, 0.2451], ["As", "1b", 0.1215, 0.5, 0.8741], ["As", "1b", 0.6202, 0.5, 0.3699], ["As", "1b", 0.8728, 0.5, 0.1222]]}}, "notes_on_the_results": {"notes": ["Through its 1 to 5 As, each Ti shares faces with 0 to 2 Rh, edges with 0 to 8 Ti and 0 to 4 Rh, and corners with 5 to 12 Ti (Ti–As–Ti 90 to 180°) and 4 to 10 Rh. Through their 1 to 3 As, Rh1 and Rh3 to Rh8 each share a face with 0 to 1 Ti, edges with 0 to 3 Ti, and corners with 6 to 9 Ti and 3 to 9 Rh (Rh–As–Rh 108 to 112°). That count leaves out Sb.", "The formation energy is relative to ω-Ti (lower in r²SCAN than its usual form), fcc Rh, rhombohedral Sb and black As (not its usual form).", "The TiRhAs in the mixture lies 53 meV per atom below a measured form, which is in space group Pnma (COD 1008991).", "No moments survive from a start with parallel spins.", "The band gap is indirect, from Γ to the zone-boundary point k = (0, 0.5, 0). The least direct gap lies at Γ. Here k is in the reciprocal axes of the conventional cell.", "Without spin–orbit coupling, a narrow gap in r²SCAN of a compound of Sb, Te, Hg or Tl can be too wide as well as too narrow."]}, "run_times": {"relaxation_and_ground_state": ["The learned potential PET-MAD, first guess at the structure, which DFT may not use (24 atoms): 12 s on 4 vCPUs (AMD EPYC).", "r²SCAN single point, 2 runs (24 atoms): 45 s (36 k-points) and 72 s (24 k-points, spin-polarised) on 4 vCPUs (AMD EPYC).", "r²SCAN single point, 2 runs (24 atoms): 26 s (100 k-points) and 34 s (128 k-points) on 16 vCPUs (AMD EPYC).", "r²SCAN relaxation (24 atoms, 48 k-points, 4 steps): 29 s on 16 vCPUs (AMD EPYC).", "r²SCAN single point with band energies, 3 runs (24 atoms, 60 k-points): from 25 s (bands at 10 k-points) to 61 s (bands at 124 k-points) on 16 vCPUs (AMD EPYC), summing to 1.9 min.", "r²SCAN+SOC single point with band energies (24 atoms, 36 k-points, bands at 13 k-points): 69 s on 16 vCPUs (AMD EPYC).", "Together these used 81 vCPU-minutes."]}}